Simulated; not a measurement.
{"formula": "Y2ScIn3Te6", "space_group": "C2/m", "property": "Seebeck coefficient against doping and temperature", "of": {"carriers": "holes"}, "method": {"name": "Boltzmann equation at a constant relaxation time, on HSE06's bands with spin–orbit coupling, as our own script fitted them to its levels and r²SCAN's", "program": "The DFT code and BoltzTraP2 26.3.1", "known_error": "In our tests on five undoped semimetals at 300 K, it had the wrong sign in two, and missed the measured coefficients by 8 to 79 μV/K, while it gave another, Fe₂VAl, a false gap of about 1 eV. In later tests with the DFT code on ScAs and WSi₂, whose bands overlap by over 1 eV, it had the right signs, and missed their small coefficients by up to 7 μV/K. Our only test on a doped crystal whose bands overlap by over 0.1 eV in r²SCAN was Cu₃SbSe₄, which is really a semiconductor, and there it missed measured coefficients by up to 370 μV/K."}, "notes": ["BoltzTraP2 interpolated the bands from 474 k-points that symmetry leaves distinct, and misses further points near the edges by about 5 meV.", "Each mass is that of one parabolic band with as many holes and the same conductivity or Seebeck coefficient. Those are of the holes alone, and count the undoped crystal's own among them.", "The values without an axis are for grains of all orientations side by side. In so low a symmetry the axes are the conductivity's principal ones, which are found anew at each doping and temperature.", "While one sign of carrier conducts, the coefficient depends on how the relaxation time changes with energy, and not on its length. The second set of values has scattering in proportion to the density of states, which in doped crystals missed measurements by more, nearly always falling short, and sometimes had the wrong sign. Among undoped semimetals it had the measured sign in CoSi, NbP, NbAs, TaAs and ScAs, but on r²SCAN's bands not in Fe₂VAl.", "Doping only moves the Fermi level in the static crystal's bands, which is crude at 10²¹ per cm³. Phonon drag and polarons are left out, and whether the crystal can be so doped or so heated isn't calculated."], "caution": "Some of these results are doubtful; see the notes after them.", "values": {"net_doping_per_cm3": [1e+18, 1e+19, 1e+20, 1e+21], "seebeck_coefficient_microvolt_per_K": {"300 K": [9, 63, 24, null], "600 K": [14, 40, 48, null], "900 K": [20, 33, 67, null]}, "seebeck_coefficient_with_scattering_by_density_of_states_microvolt_per_K": {"300 K": [71, 48, 6, null], "600 K": [69, 61, 14, null], "900 K": [64, 60, 23, null]}, "seebeck_coefficient_by_axis_microvolt_per_K": {"best conducting": {"300 K": [78, 80, 24, null], "600 K": [98, 100, 48, null], "900 K": [111, 109, 71, null]}, "second": {"300 K": [-46, 44, 24, null], "600 K": [-43, -9, 48, null], "900 K": [-37, -18, 63, null]}, "third": {"300 K": [-11, 59, 24, null], "600 K": [-23, 13, 48, null], "900 K": [-22, -3, 65, null]}}, "conductivity_over_relaxation_time_1e18_per_ohm_m_s": {"300 K": [1.5, 2.1, 13, null], "600 K": [3.7, 4.0, 13, null], "900 K": [6.4, 6.6, 13, null]}, "conductivity_over_relaxation_time_by_axis_1e18_per_ohm_m_s": {"best conducting": {"300 K": [1.6, 2.6, 17, null], "600 K": [4.0, 4.6, 17, null], "900 K": [6.8, 7.4, 17, null]}, "second": {"300 K": [1.5, 1.8, 11, null], "600 K": [3.7, 3.8, 11, null], "900 K": [6.4, 6.4, 11, null]}, "third": {"300 K": [1.3, 1.8, 11, null], "600 K": [3.4, 3.6, 11, null], "900 K": [5.9, 6.0, 11, null]}}, "undoped_seebeck_coefficient_microvolt_per_K": {"300 K": -1, "600 K": 10, "900 K": 19}, "undoped_seebeck_coefficient_with_scattering_by_density_of_states_microvolt_per_K": {"300 K": 73, "600 K": 69, "900 K": 65}, "undoped_seebeck_coefficient_by_axis_microvolt_per_K": {"best conducting": {"300 K": -33, "600 K": 92, "900 K": 110}, "second": {"300 K": 50, "600 K": -41, "900 K": -39}, "third": {"300 K": -23, "600 K": -27, "900 K": -24}}, "undoped_conductivity_over_relaxation_time_1e18_per_ohm_m_s": {"300 K": 1.4, "600 K": 3.7, "900 K": 6.4}, "undoped_conductivity_over_relaxation_time_by_axis_1e18_per_ohm_m_s": {"best conducting": {"300 K": 1.5, "600 K": 3.9, "900 K": 6.8}, "second": {"300 K": 1.5, "600 K": 3.7, "900 K": 6.4}, "third": {"300 K": 1.3, "600 K": 3.4, "900 K": 5.9}}, "undoped_carriers_of_each_sign_per_cm3": {"300 K": 6.1e+18, "600 K": 1.8e+19, "900 K": 3.4e+19}, "fermi_level_below_the_valence_band_top_eV": {"300 K": [0.08, 0.12, 0.44, null], "600 K": [0.15, 0.17, 0.44, null], "900 K": [0.21, 0.23, 0.43, null]}, "conductivity_mass_in_electron_masses": {"300 K": [0.15, 0.16, 0.21, null], "600 K": [0.17, 0.17, 0.22, null], "900 K": [0.19, 0.19, 0.22, null]}, "seebeck_mass_in_electron_masses": {"300 K": [0.14, 0.14, 0.17, null], "600 K": [0.15, 0.15, 0.17, null], "900 K": [0.16, 0.16, 0.18, null]}, "highest_power_factor_over_relaxation_time_1e10_W_per_m_K2_s": {"300 K": 1.1, "600 K": 3.2, "900 K": 5.9}, "doping_at_that_power_factor_per_cm3": {"300 K": 2e+19, "600 K": 6e+19, "900 K": 1e+20}, "seebeck_coefficient_at_that_power_factor_microvolt_per_K": {"300 K": 59, "600 K": 60, "900 K": 62}, "overlap_of_these_bands_eV": 0.01}, "structure": {"cell": {"a": 7.487, "b": 12.955, "c": 8.353, "beta": 107.35}, "sites": [["Y", "4g", 0, 0.334, 0], ["Sc", "2a", 0, 0, 0], ["In", "2d", 0, 0.5, 0.5], ["In", "4h", 0, 0.1706, 0.5], ["Te", "4i", 0.2483, 0, 0.7786], ["Te", "8j", 0.233, 0.1609, 0.2167]], "relaxed_in": "r²SCAN+rVV10", "starting_structure": "a calculated one from the Alexandria database"}, "ground_state": {"method": "r²SCAN+rVV10", "program": "dft", "energy_above_hull_meV_per_atom": 24, "magnetic_order": "none"}, "notes_on_the_results": {"notes": ["The bands are r²SCAN's, corrected by a fit to HSE06's own levels at 48 k-points. Near the edges the fit misses a point that is left out of it by about 6 meV, on average.", "The bands have an overlap of 0.01 eV, against an overlap of 0.22 eV in r²SCAN with spin–orbit coupling. A narrow gap or an overlap can change much with the method, and these results with it. HSE06 was made self-consistent on a thin k-mesh, which can widen a narrow gap by about 0.05 eV.", "Within 0.3 eV of their top, the valence bands have maxima at the zone-boundary point k = (0, 0, 0.5) (one valley). Here k is in the reciprocal axes of the conventional cell. Valleys with a barrier of under 15 meV between them count as one.", "If the real crystal has a gap, even HSE06 may leave it too narrow or closed, since the structure was relaxed without one, which can move the bonds that set it.", "The undoped crystal's own electrons and holes change the coefficient by 10 μV/K or more up to 10¹⁹ per cm³ at 300 K, up to 10¹⁹ at 600 K and up to 10¹⁹ at 900 K, and the second set's often at heavier doping and lower temperature too. Those values hang on the overlap, and on giving electrons and holes the same relaxation time.", "The undoped values hang on the overlap, and the coefficient above all on the assumption that electrons and holes have the same relaxation time. At 300 K the two sets disagree even in its sign, so the bands alone don't settle it.", "A null Seebeck coefficient at one doping is where the Fermi level would lie over 0.5 eV beyond the overlap, which wasn't calculated.", "The highest power factor is sought among the dopings of 10¹⁷ to 10²¹ per cm³ that give the coefficient the carriers' own sign, and leave the Fermi level within 0.5 eV of the overlap. At 300, 600 and 900 K its coefficient is under 100 μV/K in size, so the carriers' own conduction of heat would leave a poor thermoelectric.", "The remaining notes are on the crystal's structure and ground state.", "The ground state's bands, in r²SCAN+rVV10, touch or overlap only slightly, and that functional can close a real gap."]}, "run_times": {"this_property": ["r²SCAN single point, 2 runs (12 atoms): 11 s (3×3×3 k-mesh) and 22 s (100 k-points) on 4 vCPUs (Intel Xeon).", "r²SCAN single point (12 atoms, 240 k-points): 19 s on 16 vCPUs (Intel Xeon).", "r²SCAN single point with band energies, 2 runs (12 atoms, 135 k-points): 15 s (bands at 50 k-points) and 23 s (bands at 198 k-points) on 16 vCPUs (Intel Xeon).", "r²SCAN+SOC single point with band energies, 14 runs (12 atoms, 180 k-points): from 46 s (bands at 20 k-points) to 2.9 min (bands at 57 k-points) on 16 vCPUs (Intel Xeon), summing to 27 min.", "Gaussian-process model of a hybrid's correction to the bands, 4 runs: 2 to 4 s each on 4 vCPUs (Intel Xeon), summing to 11 s.", "HSE06+SOC single point with band energies, 4 runs (12 atoms, 12 k-points, light settings): from 1.8 min (bands at 9 k-points) to 3.2 min (bands at 12 k-points) on 32 vCPUs (Intel Xeon), summing to 10 min.", "BoltzTraP2, band interpolation and Boltzmann transport (12 atoms, 8 bands, 474 irreducible k-points): 12 s on 4 vCPUs (Intel Xeon).", "BoltzTraP2, band interpolation and search for valleys (12 atoms, 8 bands, 474 irreducible k-points): 11 s on 4 vCPUs (Intel Xeon).", "Together these used 13 vCPU-hours."]}}